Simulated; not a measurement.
{"formula": "RuSiP3O11", "space_group": "R-3c", "property": "Mössbauer parameters", "of": {"nucleus": "99Ru"}, "method": {"name": "r²SCAN", "program": "dft", "known_error": "In our tests its isomer shifts missed 11 measured ones by 0.06 mm/s on average, of a range of 1.9."}, "notes": ["The parameters are for atoms at rest. Velocities are for the γ ray of 89.4 keV. The coupling is eQVzz, for the excited level's tabulated quadrupole moment Q of +231 mb (Stone, IAEA, INDC(NDS)-0833, 2021).", "The hyperfine field rests on the calculated magnetic order, leaves out its orbital and dipolar parts, which can be as large, and isn't given as a value. In our tests on two oxides, with parallel spins, it was 0.9 and 2.9 times the measured one.", "The isomer shift is against Ru metal, from the density at the nucleus by a straight line that is fitted to the measured shifts of 11 sites. Four of those are complex ions, which we calculated in salts of our own choice. We haven't compared this nucleus's calculated couplings with measured ones.", "The gradients are those of the magnetic state, whose order, uneven filling of the orbitals or slight distortion can give a site a gradient or an asymmetry that the structure's symmetry forbids.", "The gradient at Ru depends on how its open d shell is filled, which spin–orbit coupling, left out here, can change. In our tests on four salts of Fe with nearly degenerate d orbitals, the splittings were mostly 1.6 to 3 times too large.", "The remaining notes are on the crystal's structure and ground state.", "r²SCAN can choose the wrong magnetic order, or give one to a crystal that really has none."], "caution": "The crystal's structure or ground state is in some doubt; see the notes after the results.", "values": {"sites": {"Ru": {"isomer_shift_mm_per_s": -0.7, "quadrupole_coupling_mm_per_s": 1.57, "Vzz_1e21_V_per_m2": 20.3, "asymmetry": 0, "Vzz_axis": "along c", "contact_hyperfine_field_T": null}}}, "structure": {"cell": {"a": 8.275, "c": 39.4}, "sites": [["Ru", "12c", 0, 0, 0.1588], ["Si", "12c", 0, 0, 0.04], ["P", "36f", 0.0012, 0.2956, 0.2865], ["O", "6b", 0, 0, 0], ["O", "18e", 0.2104, 0, 0.25], ["O", "36f", 0.0484, 0.2048, 0.5532], ["O", "36f", 0.0884, 0.2241, 0.8727], ["O", "36f", 0.096, 0.2315, 0.1891]], "relaxed_in": "r²SCAN", "starting_structure": "a calculated one from the Materials Project"}, "ground_state": {"method": "r²SCAN", "program": "dft", "energy_above_hull_meV_per_atom": 19, "magnetic_order": "antiferromagnetic", "kind_of_order_is_decided_in_this_method": false}, "notes_on_the_results": {"notes": ["At Ru the calculation gives a contact hyperfine field of size 23.8 T.", "By Löwdin's projections, Ru's d orbitals hold 6.33 electrons, and dxy + dx²−y² − (dxz + dyz)/2 − dz² is +0.65, with z along the axis of Vzz. These counts move charge from anions to cations, so they compare only between sites with like neighbours, and to about 0.03 electron. A positive imbalance makes Vzz more positive, but uneven p orbitals, which aren't counted, often outweigh it.", "The remaining notes are on the crystal's structure and ground state.", "The magnetic order is undecided, since the lowest states are too close to rank with confidence.", "Without a U, the gap in r²SCAN of a compound with moments on an open d shell can be several times too narrow.", "The ground state leaves out spin–orbit coupling, which is strong on Ru, and can change or remove the moments, and with them the order and any gap."]}, "run_times": {"this_property": ["r²SCAN single point with electric field gradients (64 atoms, 64 k-points, spin-polarised): 57 s on 16 vCPUs (AMD EPYC).", "r²SCAN single point (64 atoms, 64 k-points, spin-polarised): 1.7 min on 16 vCPUs (AMD EPYC).", "Together these used 43 vCPU-minutes."]}}